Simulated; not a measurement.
{"property": "adsorption energy", "adsorbate": "MoCl5", "adsorbate_name": "molybdenum pentachloride", "adsorbate_formula": "Cl5Mo", "surface": "α-cristobalite SiO₂(101) with 4.9 single silanols per nm²", "series": ["Adsorption of compounds of Mo on α-cristobalite SiO₂(101) with 4.9 single silanols per nm², changing the ligands", "Adsorption of the compounds MCl5 on α-cristobalite SiO₂(101) with 4.9 single silanols per nm², changing the central atom M", "Adsorption of MoCl5 on hydroxylated crystalline oxides, changing the oxide", "Adsorption of MoCl5 on hydroxylated SiO₂, changing its form and face", "Adsorption of MoCl5 on the metals, nitrides and oxides that meet in selective deposition, changing the surface", "Adsorption of MoCl5 on α-cristobalite SiO₂(101), changing how the surface is ended"], "definition": "The energy of the slab with one adsorbate, less those of the relaxed clean slab and the free adsorbate, so that a negative one means binding. It has no zero-point, thermal or spin–orbit term.", "method": "Plane-wave PAW DFT, with a dipole correction and Gaussian smearing of 0.01 eV, extrapolated to none. r²SCAN+rVV10 relaxed the slabs at a cutoff of 570 eV with the Γ point. rev-vdW-DF2, RPBE-D3, HSE06-D3 and ωB97M-V are self-consistent single points on those structures, at 510 eV (570 for ωB97M-V). D3 is the dftd3 library's, with zero damping for RPBE and Becke–Johnson damping for HSE06. The free adsorbate is in a box, at Γ. The DFT code's cutoffs are the middle of a smooth edge, and its single points have its search for lower electronic states. Its runs with the adsorbate are spin-polarised, with the total moment held.", "slab": "The slab was cut from the bulk crystal, with two sheets of tetrahedra. Its lowest layers are held at the bulk's places, and their cut bonds are capped with H. Its top was annealed with the learned potential PET-MAD-S 1.6, and r²SCAN+rVV10 then chose among several forms. Its cell has 64 O, 32 Si and 16 H, and one adsorbate on one side, which is 0.61 per nm².", "search": "The learned potential PET-MAD with D3 and another learned potential proposed poses from 208 starts and 48 further moves. DFT took a few steps in 10 trials, and went on to relax 5. The search was for the whole molecule, and didn't look for its reactions, whose products may lie much lower. Starts were put in contact, so a barrier may lie between the gas and a structure here.", "known_errors": "Against 14 measured energies of small molecules on hydroxylated silica, r²SCAN+rVV10 failed our check. It missed them by 0.51 eV on average (95% of their mean), mostly binding too strongly, and changes between like cases by 0.30 eV (326%). The other methods' errors in the energies were 83% in rev-vdW-DF2, 78% in RPBE-D3, 101% in HSE06-D3 and 93% in ωB97M-V. All but one of those cases set a powder against the best site of a small patch of glass, which has deep hollows and strained Si. They leave out additions across a Si–O bond, by a rule made after the first results. On quartz, the one crystal, r²SCAN+rVV10's error was 5%. None of those adsorbates had Cl or Mo. In 76 adsorptions of molecules on silicon and, less often, its oxide and nitride, mostly weak ones, the mean differences from our values corrected to CCSD(T) were 8% (0.05 eV) for r²SCAN+rVV10, 10% for rev-vdW-DF2, 12% for ωB97M-V, 15% for RPBE-D3 and 17% for HSE06-D3. In 70 random cases, two searches that were at least as thorough as this one differed by over 0.05 eV in five (by up to 1.2 eV, or about 50%), and in a sixth only one of them found a minimum with the molecule whole. So a lower structure is missed in a few per cent or more. In 25 cases, 1.3 to 2 times the area moved the energy by 0.02 eV on average (1%), and 0.19 at most. In 27 cases on nine crystalline faces, a slab half as thick again moved it by 0.01 eV on average (1%) and 0.08 at most, but on rutile TiO₂(110) the thickness moved it by up to 0.3 eV (12%).", "adsorption_energy_eV": {"r²SCAN+rVV10": -0.98, "rev-vdW-DF2": -0.79, "RPBE-D3": -0.71, "HSE06-D3": -1.04, "ωB97M-V": -0.97}, "agreement": "The 5 functionals agree on the sign. They span 0.33 eV, or 34% of r²SCAN+rVV10's value.", "log10_of_the_desorption_rate_per_s": {"about": "Only an estimate, which takes the binding energy for the barrier. Its prefactor of 1e16 per second is assumed, and could be off by two or three powers of ten. Each 0.1 eV of error in the energy is about another, and r²SCAN+rVV10 mostly binds too strongly, so the true rate is probably higher, and may lie outside the range. A reaction may come first.", "150 °C": {"r²SCAN+rVV10": 4, "range_over_the_functionals": [4, 8]}, "300 °C": {"r²SCAN+rVV10": 7, "range_over_the_functionals": [7, 10]}}, "in_r²SCAN+rVV10": {"geometry": {"about": "A bond here is a distance within 0.4 Å of the sum of two covalent radii, or 0.3 Å with H.", "binding": "Its Mo is bonded to 1 O of the surface. It accepts 2 hydrogen bonds.", "bonds_to_the_surface": {"adsorbate Mo (which had bonds to 5 Cl) to surface O (which had bonds to 1 H and 1 Si)": {"ang": [2.28], "bond_index_ICOBI": [0.25]}}, "hydrogen_bonds_ang": [{"surface O–H···Cl": 2.46}, {"surface O–H···Cl": 2.5}], "height_of_its_lowest_Cl_over_the_outermost_O_ang": 0.84, "its_most_changed_bonds_free_and_adsorbed_ang": {"Mo–Cl": [[2.307, 2.22], [2.222, 2.301], [2.235, 2.312], [2.235, 2.281]]}, "largest_move_in_the_slab_but_for_H_ang": {"O": 0.4}, "shortest_distance_to_its_periodic_images_ang": 9.53}, "parts_of_the_energy_eV": {"straining_the_slab": 0.26, "straining_the_adsorbate": 0.44, "joining_the_two_in_those_shapes": -1.68}, "rVV10's_term_within_the_whole_eV": -0.43, "bader_charges_e": {"net_on_the_adsorbate's_atoms": -0.05, "at_its_closest_bonds_before_and_after": {"adsorbate Mo (which had bonds to 5 Cl)": [2.08, 2.16], "surface O (which had bonds to 1 H and 1 Si)": [-1.46, -1.44]}}, "dipole_of_the_free_adsorbate_debye": 0.6, "shift_of_the_vacuum_level_on_adsorption_eV": 0.06, "moments_muB": {"free_adsorbate": 1.0, "clean_slab": 0.0, "slab_with_the_adsorbate": 1.0, "of_which_on_the_adsorbate_by_hirshfeld": 0.98}, "vibrations": {"about": "Harmonic and unscaled. The slab is fixed but for atoms bonded to the adsorbate (unless 6.5 or more times as heavy as their partner), so some modes are partly the slab's. The zero-point change is with all of it fixed. The adsorbed list has only modes with over 12% of their kinetic energy on the adsorbate, so it may lack the Mo–O stretching against the surface, in which mostly the slab's lighter atom moves. Modes against the surface are rough, and those under 100 cm⁻¹ aren't listed.", "free_per_cm": [442, 415, 394, 383, 321, 184, 177, 175, 147, 123], "adsorbed_per_cm": [411, 390, 369, 350, 293, 288, 194, 174, 168, 154, 143, 121], "change_of_zero_point_energy_on_adsorption_eV": 0.02}, "other_relaxed_structures": [{"binding": "Its Mo is bonded to 1 O of the surface. It accepts 1 hydrogen bond.", "closest_bonds": ["adsorbate Mo (which had bonds to 5 Cl) to surface O (which had bonds to 1 H and 1 Si), 2.28 Å"], "energy_from_the_same_zero_eV": -0.97}, {"binding": "No atom of it is within bonding distance of the surface. It accepts 1 hydrogen bond.", "energy_from_the_same_zero_eV": -0.55}], "structure": {"about": "In Å, from the slab's nearest atom, with z along the outward normal.", "cell_ang": [[12.857, 0.0, 0.0], [-2.052, 12.692, 0.0], [0.0, 0.0, 29.0]], "adsorbate": ["Mo -0.30 -0.65 2.16", "Cl 1.55 -1.99 1.79", "Cl -2.18 0.75 2.08", "Cl -0.55 -1.17 4.31", "Cl 1.09 1.15 2.50", "Cl -1.57 -2.28 1.19"], "nearest_atoms_of_the_slab": ["O 0.00 0.00 0.00", "H -3.16 2.54 0.70", "H 3.18 -0.44 0.69", "H 0.34 3.34 1.07", "H 0.00 0.98 0.01", "O -0.02 3.10 0.22", "O -1.56 -1.18 -1.87", "O 3.97 -3.28 0.04", "O 0.80 -2.10 -1.46", "O -0.30 -4.49 -0.98", "O -3.54 3.08 0.01", "O -4.04 -1.33 -0.99", "Si -0.06 -0.75 -1.50", "O 3.79 0.26 0.46", "O -2.87 1.01 -1.53", "O -2.89 -4.62 -1.45", "H 4.88 -3.14 0.36", "Si -3.04 -0.54 -1.97"]}}, "orbital_levels_from_the_vacuum_eV": {"about": "A thin slab's edges differ from a thick crystal's, and may be those of either face. An empty level within 1.2 eV of the vacuum is left out.", "r²SCAN+rVV10": {"clean_slab_over_the_whole_zone": {"highest_filled": -8.31, "lowest_empty": -1.59}, "free_adsorbate": {"highest_filled": -6.44, "lowest_empty": -5.95}, "with_the_adsorbate_on_the_mesh": {"highest_filled": -6.45, "lowest_empty": -5.9, "shares_of_those_on_the_adsorbate": [0.97, 0.98]}}, "HSE06": {"clean_slab_over_the_whole_zone": {"highest_filled": -9.17, "lowest_empty": -1.4}, "free_adsorbate": {"highest_filled": -7.36, "lowest_empty": -5.7}, "with_the_adsorbate_on_the_mesh": {"highest_filled": -7.34, "lowest_empty": -5.65, "shares_of_those_on_the_adsorbate": [0.97, 0.98]}}}, "runs_below": "They are those on the slab with its adsorbate, and any that ran out of memory. The references' had like inputs, and are left out with their warnings. The first steps were stopped after six on purpose, which the DFT code can call a failure.", "run_times": ["relaxations with a learned potential, and not DFT (118 atoms): 33 s on one shared H100.", "search for poses with the learned potential PET-MAD-S 1.6.0 and D3 (118 atoms): 1,465 s on 16 vCPUs (AMD EPYC).", "r²SCAN+rVV10 first steps from several poses in the DFT code, 3 runs (118 atoms): 338 to 675 s each on 8 vCPUs (AMD EPYC).", "r²SCAN+rVV10 relaxation, 5 runs (118 atoms): 161 to 287 s each on 8 vCPUs (AMD EPYC, Intel Xeon).", "r²SCAN+rVV10 forces at displaced structures, for vibrations, in the DFT code (118 atoms): 3,156 s on 8 vCPUs (AMD EPYC).", "r²SCAN+rVV10 single point, 3 runs (118 atoms): 202 to 503 s each on 8 vCPUs (AMD EPYC).", "rev-vdW-DF2 and RPBE single points (118 atoms): 229 s on 8 vCPUs (AMD EPYC).", "HSE06 single point (118 atoms): 40 s on one H100.", "ωB97M-V single point (118 atoms): 145 s on one H100."]}